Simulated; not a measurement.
{"formula": "Mn2O(PO4)", "space_group": "P-1", "property": "band gap", "method": {"name": "HSE06, without phonons or spin–orbit coupling", "program": "dft", "known_error": "In our tests on 44 magnetic insulators of 3d metals, HSE06 missed the measured gap, mostly an edge of absorption, by 0.7 eV on average, and was usually too wide."}, "notes": ["Whether the gap is direct is judged in the zone of the magnetic cell, which is twice as large as the crystal's primitive cell and folds its bands.", "The remaining notes are on the crystal's structure and ground state.", "r²SCAN+U can choose the wrong magnetic order, or give one to a crystal that really has none."], "values": {"band_gap_eV": 1.81, "gap_type": "direct", "least_direct_gap_eV": 1.81, "sizes_of_the_largest_moments_within_atomic_spheres_μB": {"Mn": 4.21}}, "structure": {"cell": {"a": 6.098, "b": 7.302, "c": 8.474, "alpha": 74.4, "beta": 88.14, "gamma": 80.71}, "sites": [["Mn", "2i", 0.0251, 0.3289, 0.2949], ["Mn", "2i", 0.1445, 0.8884, 0.3775], ["Mn", "2i", 0.3066, 0.137, 0.0474], ["Mn", "2i", 0.4635, 0.7128, 0.6985], ["P", "2i", 0.2167, 0.6966, 0.0662], ["P", "2i", 0.2907, 0.2889, 0.6634], ["O", "2i", 0.017, 0.7077, 0.9585], ["O", "2i", 0.0759, 0.2886, 0.5681], ["O", "2i", 0.1495, 0.8642, 0.6081], ["O", "2i", 0.1841, 0.8655, 0.1489], ["O", "2i", 0.2412, 0.5065, 0.2069], ["O", "2i", 0.248, 0.4803, 0.7182], ["O", "2i", 0.2704, 0.1265, 0.3022], ["O", "2i", 0.3269, 0.1171, 0.814], ["O", "2i", 0.4258, 0.7073, 0.9616], ["O", "2i", 0.4931, 0.2855, 0.553]], "relaxed_in": "r²SCAN+U (U = 1.7 eV on Mn)", "starting_structure": "a calculated one from the Materials Project"}, "ground_state": {"method": "r²SCAN+U", "program": "dft", "energy_above_hull_meV_per_atom": 0, "band_gap_eV": 0.63, "magnetic_order": "antiferromagnetic"}, "run_times": {"this_property": ["HSE06 single point with band energies (64 atoms, 8 k-points, bands at 4 k-points, spin-polarised): 1.7 min on 32 vCPUs (Intel Xeon)."]}}